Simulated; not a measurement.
{"formula": "TiPtGe", "space_group": "F-43m", "property": "infrared spectrum", "method": {"name": "r²SCAN, from the harmonic vibrations at Γ and the Born charges", "program": "dft", "known_error": "In our tests of r²SCAN on 200 measured infrared and Raman lines of 41 crystals, half of the frequencies were within 1.6% and nine in ten within 7%, soft ones worst, but no intensity was compared with a measurement."}, "notes": ["By symmetry, the optical modes are 2T2, seen in both Raman and infrared spectra.", "The values leave out spin–orbit coupling.", "The remaining notes are on the crystal's structure and ground state.", "In an intermetallic compound, boride, carbide or silicide of a transition metal, the gap in r²SCAN can be too wide as well as too narrow.", "With spin–orbit coupling a gap in r²SCAN is usually too narrow, so it needn't be nearer the real one than the gap without."], "structure": {"cell": {"a": 5.947}, "sites": [["Ti", "4a", 0, 0, 0], ["Pt", "4c", 0.25, 0.25, 0.25], ["Ge", "4b", 0.5, 0.5, 0.5]], "relaxed_in": "r²SCAN", "starting_structure": "a calculated one from the Materials Project"}, "values": {"infrared_active_lines": 2, "strongest_line_cm-1": 248, "its_intensity_km_per_mol": 605, "total_intensity_km_per_mol": 831, "highest_polar_longitudinal_frequency_cm-1": 272, "lines": [{"frequency_cm-1": 197, "symmetry": "T2", "relative_intensity": 37, "raman_active": true, "kinetic_energy": "Ge 74%, Pt 25%", "motion": "stretches Pt–Ge"}, {"frequency_cm-1": 248, "symmetry": "T2", "relative_intensity": 100, "raman_active": true, "kinetic_energy": "Ti 85%"}]}, "ground_state": {"method": "r²SCAN", "program": "dft", "energy_above_hull_meV_per_atom": 0, "magnetic_order": "none"}, "notes_on_the_results": {"notes": ["The Born charges, as means over directions and each element's atoms, are 2.81 for Ti, −4.23 for Pt and 1.42 for Ge. A flat surface's strongest phonon polariton, at which the permittivity is −1, lies at 271 cm⁻¹.", "The lines are at their harmonic, transverse frequencies. Stability away from Γ wasn't calculated. Intensities are areas, averaged over directions and for a mole of the formula as it's written. A relative one has the largest as 100. Only the main shares of the kinetic energy are given. A line with no motion named may still stretch bonds."]}, "run_times": {"this_property": ["r²SCAN DFPT Γ-point phonons, permittivity and Born charges with their ground state (3 atoms, 7×7×7 k-mesh, 8×8×8 k-mesh for the field's response in a reduced basis): 53 s on 4 vCPUs (AMD EPYC)."]}}